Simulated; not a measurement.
{"formula": "ZnAlON", "space_group": "Pmc2_1", "property": "self-trapping of a carrier as a small polaron", "of": {"carrier": "electron"}, "method": {"name": "r²SCAN supercell at one k-point, searched from several distortions in PBEsol, with the carrier's self-interaction avoided by taking its energy from an orbital of the distorted, neutral cell and its forces from a run with a twentieth of it", "program": "VASP 6.6.1, with our DFT code for the permittivities", "known_error": "In 34 cases in oxides and halides, of which only three were free holes, it agreed with measurement on whether a carrier traps itself."}, "notes": ["A starting distortion around a single atom was calculated for Zn, and for no other element.", "The remaining notes are on the crystal's structure and ground state.", "The gap of an oxide of Zn, Cd, In or tetravalent Sn in r²SCAN is often half the real one."], "values": {"trapping_energy_eV": 0.0}, "structure": {"cell": {"a": 3.146, "b": 5.514, "c": 5.084}, "sites": [["Zn", "2a", 0, 0.1504, 0], ["Al", "2b", 0.5, 0.3352, 0.4872], ["O", "2b", 0.5, 0.3609, 0.8456], ["N", "2a", 0, 0.1899, 0.3849]], "relaxed_in": "r²SCAN", "starting_structure": "a calculated one from the Open Quantum Materials Database"}, "ground_state": {"method": "r²SCAN", "program": "our DFT code", "energy_above_hull_meV_per_atom": 0, "magnetic_order": "none"}, "notes_on_the_results": {"notes": ["The supercell has 64 atoms, and its images lie 9.8 Å apart. In that cell, at one mean-value k-point, away from Γ, VASP relaxed two starting distortions with PBEsol, in which none bound the electron, and then the likeliest of them with r²SCAN. In r²SCAN, at that k-point, the undistorted cell's lowest empty orbital is 38% on N, 30% on Zn, 24% on O and 8% on Al, counting only what lies within spheres about the atoms, which would miss much of it if it is s-like.", "No self-trapped electron was found. From the likeliest starting structure it spread too far to count as localised in both functionals, even when the forces that it exerts on the atoms were artificially increased. So the trapping energy is given as 0. A large polaron, wider than the cell, isn't ruled out."]}, "run_times": {"this_property": ["Our DFT code, r²SCAN single point (8 atoms, 108 k-points): 6 s on 4 vCPUs (AMD EPYC).", "Our DFT code, r²SCAN DFPT Γ-point phonons, permittivity and Born charges with their ground state (8 atoms, 168 k-points, further k-points of its own for the field's response): 18 s on 16 vCPUs (AMD EPYC)."]}}